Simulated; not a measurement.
{"material": "amorphous Sb₃₃Ge₃₀S₃₇", "nominal_atomic_percent": {"Ge": 30.0, "S": 37.0, "Sb": 33.0}, "how_its_cells_were_made": "A learned potential (a NEP) cooled 6 melts of about 100 atoms (starting temperature 1200 K) at 0.7 K/ps, under 0.3 GPa, and another, PET-MAD, annealed them. VASP, in r²SCAN+rVV10 without spin, then relaxed each glass's atoms and volume at 0 K. The melts were cooled under a load, which was chosen to bring six trial glasses near their measured densities. So fast a quench leaves more disorder than a real glass has, and the composition may really crystallise or unmix.", "cell": "Number 1 of 6. One cell's values scatter about the glass's.", "atoms_in_the_cell": {"Ge": 29, "S": 36, "Sb": 32}, "structure": {"method": "A learned potential's quench, last relaxed in r²SCAN+rVV10 by our DFT code.", "cubic_cell_side_angstrom": 13.823, "positions_angstrom": {"Ge": [[6.73, 1.68, 6.21], [0.88, 9.33, 12.04], [10.14, 5.64, 11.57], [0.38, 1.53, 1.88], [2.68, 13.71, 13.52], [1.58, 1.97, 9.17], [0.26, 13.22, 13.08], [3.55, 8.3, 0.18], [12.54, 9.97, 2.87], [5.24, 9.0, 12.32], [4.33, 0.74, 6.23], [8.52, 10.09, 12.05], [11.53, 5.87, 9.48], [11.52, 12.2, 11.27], [10.56, 7.41, 13.2], [6.65, 11.59, 3.37], [3.86, 4.68, 13.52], [0.93, 13.31, 9.47], [6.25, 12.05, 13.68], [2.76, 0.31, 11.0], [3.91, 7.76, 2.66], [8.86, 2.52, 9.57], [11.03, 3.73, 3.27], [9.58, 4.46, 1.44], [1.42, 6.33, 9.46], [6.69, 4.55, 11.54], [5.05, 2.67, 9.09], [7.48, 3.46, 4.66], [5.74, 5.19, 4.9]], "S": [[13.25, 11.14, 12.62], [5.17, 8.04, 10.29], [13.24, 7.35, 9.93], [12.68, 0.18, 0.91], [7.95, 10.72, 10.01], [1.09, 0.41, 3.74], [13.8, 2.86, 5.57], [1.43, 5.79, 7.22], [6.93, 13.8, 3.58], [8.59, 10.59, 3.65], [6.08, 5.56, 13.41], [10.48, 3.02, 7.01], [5.08, 11.25, 11.98], [13.15, 0.25, 11.1], [8.17, 5.83, 10.45], [8.78, 0.19, 9.1], [4.78, 4.49, 10.37], [7.49, 2.5, 11.68], [1.91, 2.01, 0.35], [11.14, 10.66, 1.26], [2.12, 10.31, 10.27], [7.9, 7.88, 4.97], [5.26, 11.01, 4.98], [2.63, 6.58, 12.87], [10.82, 1.51, 3.71], [2.13, 10.01, 0.1], [4.26, 2.4, 2.93], [3.47, 5.56, 2.05], [10.56, 9.29, 11.95], [5.38, 6.12, 6.93], [12.04, 11.28, 9.19], [7.31, 8.53, 13.03], [5.48, 10.89, 1.62], [8.45, 11.96, 13.35], [7.02, 3.17, 8.02], [5.8, 0.38, 0.21]], "Sb": [[6.5, 7.03, 3.11], [9.58, 7.14, 1.87], [13.01, 4.76, 7.05], [10.16, 12.27, 2.76], [9.84, 10.66, 8.37], [7.13, 3.54, 2.0], [6.98, 7.95, 7.23], [11.93, 1.31, 5.87], [6.66, 11.4, 7.01], [8.58, 13.66, 6.69], [11.42, 8.3, 5.7], [12.4, 7.21, 2.87], [7.91, 0.83, 1.43], [13.61, 4.04, 2.62], [3.58, 0.16, 3.64], [0.64, 11.58, 5.78], [10.57, 3.44, 13.0], [9.97, 7.76, 8.16], [5.32, 0.27, 10.23], [13.2, 4.45, 13.6], [0.41, 8.78, 6.56], [1.38, 8.03, 3.84], [13.14, 7.31, 0.02], [3.17, 2.9, 7.26], [3.29, 4.25, 4.21], [11.67, 11.22, 5.19], [1.29, 10.8, 3.04], [3.09, 8.52, 9.01], [12.92, 3.16, 9.45], [1.41, 4.04, 10.96], [9.75, 4.77, 5.42], [4.26, 12.6, 8.02]]}}, "density": {"method": "The volume that VASP's r²SCAN+rVV10 gave after the learned potential's quench.", "known_error": "It was about 4% under the measured density in 32 chalcogenide glasses and films.", "g_per_cm3": 4.5}, "thermal_conductivity": {"method": "Calculated by the harmonic theory of Allen and Feldman, in r²SCAN+rVV10 without spin, by our plane-wave PAW DFT code. That relaxed the cell's atoms again at its volume, to 0.003 eV/Å, and found its force constants by perturbation theory, at 300 eV and Γ. They were interpolated to 4×4×4 wavevectors. The long-ranged forces of the Born charges are left out in this cell, where the filled and empty levels at that k-point, which may be a defect's, lie within 0.5 eV, and the levels there are smeared by 0.05 eV. A mode's diffusivity sums its couplings to the others by the heat flux, and we gave that sum's delta function a Gaussian's standard deviation of 0.48 meV, which is four spacings of the lower half of the modes. The modes have Bose–Einstein statistics, and the structure is frozen at every temperature. Anharmonicity, the long free paths of sound waves, any electrons' heat and a film's interfaces are left out.", "known_error": "It usually reads low, and it failed its check on changes. For about 35 chalcogenide glasses and films at room temperature, it gave a median of about 0.75 of the measured value, and 0.6 to 1.15 for eight in ten. Most bulk selenides read about 0.7, as did Ge₂Sb₂Te₅, the best-measured film, while one laboratory's films and two Te-rich glasses mostly read high. It followed the changes among bulk Ge–Ga–Se glasses, but among like tellurides it did worse than assuming none. Other temperatures are unchecked, and many such glasses soften or crystallise below 600 K.", "at_300_k_w_per_m_k": 0.169, "along_x_y_and_z_at_300_k_w_per_m_k": [0.173, 0.158, 0.175], "by_temperature_w_per_m_k": {"100 K": 0.151, "150 K": 0.161, "200 K": 0.165, "250 K": 0.167, "300 K": 0.169, "400 K": 0.17, "500 K": 0.171, "600 K": 0.171}}, "run_times": ["r²SCAN+rVV10 relaxation, perturbation theory and Allen–Feldman sums in our DFT code (97 atoms): 627 s on 16 vCPUs (AMD EPYC)."]}